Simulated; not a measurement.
{"formula": "SrNp2F12", "space_group": "I4/mcm", "property": "phonon spectrum", "method": {"name": "harmonic phonons by finite displacements in r²SCAN", "program": "The DFT code for the forces and phonopy 4.13 for the interpolation, with our own scripts for the force constants and sums", "known_error": "In our tests of r²SCAN on magnetic insulators, mostly with a U, the highest optical frequency at Γ, without any longitudinal shift, was typically 1% from the measured one and at worst 35% (17 crystals), and the entropy, which lacks the spins' part, up to 22% too low (4)."}, "notes": ["The force constants are from frozen waves at 5 distinct wavevectors, on a superlattice that is at least 17 Å across.", "Its magnetic state has less symmetry than its space group, as has any distortion that comes with it, which can split modes, and where it makes two kinds of one named point, the softer is listed.", "The LO–TO splitting is from Born charges and ε∞ found by perturbation theory with PBEsol+U, on the crystal as relaxed in PBEsol+U, with a U of 4 eV on Np, so the longitudinal modes and the highest frequency are less sure than the rest.", "The optical frequencies at Γ are without the shift of the longitudinal modes.", "The sums over the modes are given whether or not the crystal survives to each temperature, and leave out anharmonicity, thermal expansion and the spins' part.", "An instability between the calculated wavevectors could be missed, as could a weak one to a uniform strain.", "The Debye temperature is that of a Debye spectrum with the same mean frequency, and can lie far from the usual one, which rests on the sound waves.", "The dispersion's lines are in the reciprocal axes of the conventional cell, and run from Γ up to the wave that doubles the primitive cell. A point with * is interpolated, which is least sure for the lowest branches, and can make a real mode imaginary. At ζ = 0 the longitudinal modes have their shift for that direction. The moments make some equivalent directions unlike. Each line is only one of those, and its indices don't say which.", "Wavevectors q are in the reciprocal axes of the conventional cell.", "The vibrations are calculated without spin–orbit coupling, which can shift them with such heavy atoms.", "We haven't tested the vibrations of any compound of Np, Pu, Am or Cm against measurement.", "The remaining notes are on the crystal's structure and ground state.", "A partly filled 5f shell has several states in r²SCAN, and a calculation can end in one that is up to 0.1 eV per atom above the lowest, with another gap and another ranking of the magnetic orders.", "The ground state's moments on neptunium are the spins alone, without the orbital moments that spin–orbit coupling brings. The real moments on neptunium, and their order, may be quite different, or they may vanish.", "r²SCAN puts the filled 5f levels of neptunium too high and the empty ones too low, so the real gap may be much wider than r²SCAN's, as it was by 1.5 to 2 eV in our tests of three dioxides.", "With spin–orbit coupling a gap in r²SCAN is usually too narrow, so it needn't be nearer the real one than the gap without.", "r²SCAN can choose the wrong magnetic order, or give one to a crystal that really has none."], "caution": "The crystal's structure or ground state is in some doubt; see the notes after the results.", "structure": {"cell": {"a": 9.197, "c": 11.484}, "sites": [["Sr", "4a", 0, 0, 0.25], ["Np", "8h", 0.1488, 0.6488, 0], ["F", "8g", 0, 0.5, 0.1046], ["F", "8h", 0.3091, 0.8091, 0], ["F", "32m", 0.0596, 0.2139, 0.3744]], "relaxed_in": "r²SCAN", "starting_structure": "a guess, made by putting other elements into another crystal's structure, and relaxing or resizing it with learned potentials"}, "values": {"has_imaginary_modes": false, "highest_frequency_cm-1": 599, "optical_frequencies_at_gamma_cm-1": [35, 40, 40, 66, 67, 67, 69, 69, 70, 73, 93, 94, 101, 107, 107, 114, 117, 127, 128, 130, 132, 132, 135, 140, 148, 148, 152, 156, 156, 159, 159, 161, 161, 171, 171, 172, 172, 180, 181, 185, 188, 197, 198, 199, 199, 201, 207, 207, 219, 225, 225, 227, 234, 239, 242, 242, 253, 253, 253, 287, 287, 296, 312, 356, 356, 393, 413, 420, 424, 424, 452, 454, 454, 454, 465, 480, 489, 489, 489, 490, 491, 491, 527, 580, 581, 592, 593], "highest_longitudinal_frequency_at_gamma_cm-1": 594, "frequencies_at_zone_boundary_cm-1": {"q = (1/2, 1/2, 0)": [26, 34, 41, 45, 47, 54, 55, 59, 61, 66, 72, 75, 76, 85, 100, 113, 113, 113, 114, 118, 124, 129, 132, 133, 136, 136, 137, 143, 146, 148, 149, 155, 158, 160, 163, 166, 167, 168, 171, 174, 177, 185, 186, 186, 192, 197, 199, 207, 208, 213, 221, 222, 224, 224, 228, 228, 243, 243, 243, 246, 252, 256, 286, 286, 295, 315, 358, 365, 412, 417, 420, 423, 424, 436, 456, 456, 462, 466, 470, 479, 482, 485, 486, 502, 548, 558, 580, 588, 594, 596], "q = (1/2, 0, 1/2)": [29, 29, 44, 44, 56, 56, 61, 61, 65, 65, 68, 68, 86, 86, 104, 104, 110, 110, 115, 115, 120, 120, 132, 132, 142, 142, 148, 148, 150, 150, 151, 151, 158, 158, 161, 161, 167, 167, 172, 172, 177, 177, 189, 189, 195, 195, 201, 201, 209, 209, 220, 220, 224, 224, 226, 226, 244, 244, 247, 247, 253, 253, 286, 286, 306, 306, 362, 362, 415, 415, 416, 416, 440, 440, 454, 454, 460, 460, 472, 472, 482, 482, 492, 492, 560, 560, 585, 585, 592, 592], "q = (0, 0, 1)": [36, 36, 45, 45, 60, 64, 64, 64, 73, 74, 74, 78, 78, 86, 102, 102, 112, 112, 116, 117, 118, 128, 134, 137, 137, 144, 144, 147, 148, 148, 149, 152, 157, 158, 158, 162, 162, 170, 177, 177, 179, 181, 181, 190, 194, 198, 199, 199, 204, 205, 205, 214, 221, 228, 228, 235, 240, 240, 244, 253, 253, 254, 286, 286, 294, 316, 366, 366, 411, 415, 420, 429, 429, 431, 450, 453, 455, 455, 462, 463, 482, 482, 486, 486, 575, 580, 580, 581, 588, 599]}, "dispersion_cm-1": {"(ζ, 0, 0)": {"ζ = 0": [0, 0, 0, 35, 40, 40, 66, 67, 68, 69, 69, 70, 73, 93, 94, 101, 107, 112, 114, 117, 127, 128, 130, 132, 132, 135, 140, 148, 148, 152, 156, 159, 159, 159, 161, 170, 171, 171, 172, 174, 180, 181, 185, 188, 197, 198, 199, 201, 207, 207, 219, 222, 225, 227, 231, 234, 239, 242, 242, 253, 253, 255, 287, 287, 296, 312, 356, 373, 393, 413, 420, 424, 424, 452, 454, 454, 465, 477, 480, 489, 489, 490, 491, 491, 527, 551, 581, 592, 593, 594], "ζ = 1/2*": [33, 35, 47, 48, 50, 54, 55, 57, 67, 68, 69, 69, 80, 91, 100, 105, 110, 112, 118, 119, 120, 122, 130, 134, 138, 142, 145, 146, 147, 151, 153, 154, 154, 159, 159, 164, 165, 166, 171, 176, 179, 179, 185, 188, 193, 200, 202, 202, 205, 212, 218, 221, 224, 225, 226, 227, 243, 245, 246, 248, 252, 254, 285, 287, 295, 314, 360, 367, 407, 412, 419, 420, 428, 452, 454, 455, 458, 469, 469, 475, 479, 483, 488, 490, 558, 562, 580, 588, 591, 597], "ζ = 1": [36, 36, 45, 45, 60, 64, 64, 64, 73, 74, 74, 78, 78, 86, 102, 102, 112, 112, 116, 117, 118, 128, 134, 137, 137, 144, 144, 147, 148, 148, 149, 152, 157, 158, 158, 162, 162, 170, 177, 177, 179, 181, 181, 190, 194, 198, 199, 199, 204, 205, 205, 214, 221, 228, 228, 235, 240, 240, 244, 253, 253, 254, 286, 286, 294, 316, 366, 366, 411, 415, 420, 429, 429, 431, 450, 453, 455, 455, 462, 463, 482, 482, 486, 486, 575, 580, 580, 581, 588, 599]}, "(ζ, ζ, 0)": {"ζ = 0": [0, 0, 0, 35, 40, 40, 66, 67, 68, 69, 69, 70, 73, 93, 94, 101, 107, 112, 114, 117, 127, 128, 130, 132, 132, 135, 140, 148, 148, 152, 156, 159, 159, 159, 161, 170, 171, 171, 172, 174, 180, 181, 185, 188, 197, 198, 199, 201, 207, 207, 219, 222, 225, 227, 231, 234, 239, 242, 242, 253, 253, 255, 287, 287, 296, 312, 356, 373, 393, 413, 420, 424, 424, 452, 454, 454, 465, 477, 480, 489, 489, 490, 491, 491, 527, 551, 581, 592, 593, 594], "ζ = 1/4*": [16, 27, 38, 41, 47, 47, 60, 64, 64, 67, 69, 70, 74, 93, 101, 102, 107, 110, 114, 118, 126, 127, 131, 132, 133, 136, 142, 143, 148, 149, 153, 157, 161, 163, 163, 164, 165, 172, 173, 173, 179, 181, 186, 189, 193, 196, 202, 204, 204, 216, 219, 220, 222, 228, 229, 231, 240, 244, 244, 249, 252, 255, 286, 286, 296, 313, 357, 368, 401, 412, 420, 424, 424, 454, 455, 457, 464, 470, 471, 477, 480, 487, 492, 498, 546, 549, 581, 591, 592, 595], "ζ = 1/2": [26, 34, 41, 45, 47, 54, 55, 59, 61, 66, 72, 75, 76, 85, 100, 113, 113, 113, 114, 118, 124, 129, 132, 133, 136, 136, 137, 143, 146, 148, 149, 155, 158, 160, 163, 166, 167, 168, 171, 174, 177, 185, 186, 186, 192, 197, 199, 207, 208, 213, 221, 222, 224, 224, 228, 228, 243, 243, 243, 246, 252, 256, 286, 286, 295, 315, 358, 365, 412, 417, 420, 423, 424, 436, 456, 456, 462, 466, 470, 479, 482, 485, 486, 502, 548, 558, 580, 588, 594, 596]}, "(0, 0, ζ)": {"ζ = 0": [0, 0, 0, 35, 40, 40, 66, 67, 67, 69, 69, 70, 73, 93, 94, 101, 107, 107, 114, 117, 127, 130, 132, 132, 135, 140, 142, 148, 148, 152, 156, 156, 159, 161, 161, 169, 171, 171, 172, 172, 181, 185, 187, 188, 197, 198, 199, 199, 202, 207, 207, 219, 225, 225, 227, 234, 239, 242, 242, 253, 253, 253, 287, 287, 299, 312, 356, 356, 393, 413, 420, 424, 424, 452, 453, 453, 454, 465, 480, 489, 489, 489, 491, 491, 527, 580, 581, 582, 592, 593], "ζ = 1/2*": [32, 32, 39, 39, 45, 56, 64, 64, 64, 68, 70, 70, 75, 94, 98, 99, 114, 114, 115, 118, 122, 128, 130, 130, 134, 143, 148, 148, 150, 150, 150, 150, 155, 157, 157, 169, 169, 173, 175, 175, 180, 183, 184, 186, 196, 198, 199, 199, 203, 206, 206, 217, 223, 227, 227, 235, 241, 241, 242, 253, 253, 253, 286, 286, 303, 308, 362, 362, 403, 416, 417, 429, 429, 453, 454, 454, 454, 454, 459, 474, 478, 478, 495, 495, 557, 579, 580, 580, 591, 597], "ζ = 1": [36, 36, 45, 45, 60, 64, 64, 64, 73, 74, 74, 78, 78, 86, 102, 102, 112, 112, 116, 117, 118, 128, 134, 137, 137, 144, 144, 147, 148, 148, 149, 152, 157, 158, 158, 162, 162, 170, 177, 177, 179, 181, 181, 190, 194, 198, 199, 199, 204, 205, 205, 214, 221, 228, 228, 235, 240, 240, 244, 253, 253, 254, 286, 286, 294, 316, 366, 366, 411, 415, 420, 429, 429, 431, 450, 453, 455, 455, 462, 463, 482, 482, 486, 486, 575, 580, 580, 581, 588, 599]}}, "density_of_states": {"bin_width_cm-1": 40, "percent_of_modes": [3, 11, 8, 16, 14, 11, 6, 4, 0, 2, 6, 8, 4, 1, 5]}, "mean_frequency_cm-1": 243, "mean_frequency_by_element_cm-1": {"Sr": 142, "Np": 143, "F": 268}, "debye_temperature_of_the_mean_frequency_K": 467, "widest_gap_cm-1": 40, "branch_groups": [{"branches": 62, "range_cm-1": [0, 256], "kinetic_energy_percent": {"F": 74, "Np": 17}}, {"branches": 2, "range_cm-1": [285, 287], "kinetic_energy_percent": {"F": 98}}, {"branches": 2, "range_cm-1": [294, 316], "kinetic_energy_percent": {"F": 92}}, {"branches": 2, "range_cm-1": [356, 373], "kinetic_energy_percent": {"F": 96}}, {"branches": 16, "range_cm-1": [393, 502], "kinetic_energy_percent": {"F": 93}}, {"branches": 6, "range_cm-1": [527, 599], "kinetic_energy_percent": {"F": 95}}], "zero_point_energy_meV_per_atom": 45.2, "vibrational_free_energy_meV_per_atom": {"50 K": 45, "100 K": 41, "200 K": 25, "298 K": 0, "600 K": -117, "1000 K": -331}, "vibrational_entropy_J_per_K_mol_atoms": {"50 K": 3.4, "100 K": 9.6, "200 K": 20.5, "298 K": 28.7, "600 K": 44.8, "1000 K": 57.2}, "isochoric_heat_capacity_J_per_K_mol_atoms": {"50 K": 5.8, "100 K": 12.4, "200 K": 18.9, "298 K": 21.6, "600 K": 24.0, "1000 K": 24.6}, "isochoric_specific_heat_at_298_K_J_per_g_K": 0.411, "mean_on_site_force_constant_N_per_m": {"Sr": 115, "Np": 572, "F": 108}, "rms_displacement_along_one_axis_at_298_K_Å": {"Sr": 0.099, "Np": 0.097, "F": 0.146}, "rms_displacement_along_one_axis_at_0_K_Å": {"Sr": 0.041, "Np": 0.032, "F": 0.071}, "rms_displacement_by_axis_at_298_K_Å": {"Sr": {"c": 0.096, "perpendicular to c": 0.1}, "Np": {"c": 0.105, "perpendicular to c": 0.092}, "F": {"c": 0.155, "perpendicular to c": 0.141}}}, "ground_state": {"method": "r²SCAN", "program": "dft", "energy_above_hull_meV_per_atom": 2, "magnetic_order": "antiferromagnetic", "kind_of_order_is_decided_in_this_method": false}, "notes_on_the_results": {"notes": ["The zone's boundary is listed only where a wave doubles the cell. The softest mode there has 57% of its kinetic energy on Np, 27% on F and 16% on Sr, and moves the atoms mostly perpendicular to c. F moves furthest.", "The forces are those of its calculated antiferromagnetic order at 0 K.", "The remaining notes are on the crystal's structure and ground state.", "The magnetic order is undecided, since the lowest states are too close to rank with confidence.", "The gap depends on the order: in r²SCAN and on the same k-points, another state, with a net moment of 2.0 μB per formula unit, has a gap that is 0.12 eV narrower."]}, "run_times": {"this_property": ["r²SCAN single point, 111 runs (spin-polarised): from 85 s (30 atoms, 4×4×4 k-mesh) to 26 min (60 atoms, 32 k-points) on 16 vCPUs, summing to 19 h.", "PBEsol+U single point, 2 runs (30 atoms, 3×3×3 k-mesh, spin-polarised): 2.1 to 2.4 min each on 4 vCPUs (Intel Xeon).", "PBEsol+U single point (30 atoms, 96 k-points, spin-polarised): 73 s on 16 vCPUs (Intel Xeon).", "PBEsol+U search for the lowest filling of the orbitals (30 atoms, 2×2×2 k-mesh, spin-polarised, light settings): 3.8 min on 4 vCPUs (Intel Xeon).", "PBEsol+U relaxation (30 atoms, 3×3×3 k-mesh, spin-polarised, 6 steps): 2.3 min on 16 vCPUs (Intel Xeon).", "PBEsol+U single point with band energies, 2 runs (30 atoms, 96 k-points, spin-polarised): 1.9 min (bands at 20 k-points) and 3.2 min (bands at 57 k-points) on 16 vCPUs (Intel Xeon).", "PBEsol+U DFPT permittivity and Born charges with their ground state (30 atoms, 3×3×3 k-mesh, 4×4×4 k-mesh for the field's response in a reduced basis, spin-polarised): 10 min on 16 vCPUs (Intel Xeon).", "phonopy, phonon spectrum and thermal properties from given force constants (30 atoms): 5 s on 4 vCPUs (AMD EPYC).", "phonopy, phonon density of states from given force constants (30 atoms): 2 s on 4 vCPUs (AMD EPYC).", "phonopy, phonon dispersion from given force constants (30 atoms): 1 s on 4 vCPUs (AMD EPYC).", "Together these used 311 vCPU-hours."]}}